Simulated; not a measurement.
{"formula": "AcBi3S6", "space_group": "P2_1/m", "property": "point defect", "of": {"defect": "S vacancy", "site": ["S", "2e", 0.0996, 0.25, 0.9259]}, "method": {"name": "r²SCAN+rVV10 supercell at one k-point, searched from several starting structures in PBEsol, corrected for its size, and set against HSE06's band edges", "program": "VASP 6.6.1, with our DFT code for the band edges and the permittivity, and pydefect 0.10.1 for the correction", "known_error": "Seven anion vacancies' levels were 0.6 eV from measured ones on average; formation energies were 0.5 eV off for Schottky and Frenkel pairs, nearly all in halides, and a like calculation of neutral oxygen vacancies was 0.8 eV off."}, "notes": ["The remaining notes are on the crystal's structure and ground state.", "Without spin–orbit coupling, the gap in r²SCAN+rVV10 of a compound of Pb, Bi or Po can be far wider than the real one, as it is in PbTe and Bi₂Te₃.", "With spin–orbit coupling a gap in r²SCAN+rVV10 is usually too narrow, so it needn't be nearer the real one than the gap without."], "caution": "Some of these results are doubtful; see the notes after them.", "values": {"host_band_gap_eV": 2.04, "stable_charges": [2, 0], "further_charges_may_be_stable": true, "transition_levels": [{"charges": "+2/0", "above_valence_band_eV": 1.11, "below_conduction_band_eV": 0.93}], "formation_energy_with_fermi_level_at_valence_band_top_eV": {"+2": -1.02, "+1": 0.2, "0": 1.2}, "formation_energy_with_fermi_level_in_mid_gap_eV": 1.02, "growth_for_these_energies": {"favours_the_defect": "most", "chemical_potentials_from_elements_at_0_K_eV": {"S": -0.77}, "in_equilibrium_with": ["elemental Bi", "solid Ac₂S₃ (structure by analogy)"]}, "opposite_growth": {"chemical_potentials_from_elements_at_0_K_eV": {"S": -0.31}, "in_equilibrium_with": ["solid Bi₂S₃ from the Materials Project", "solid AcS₂ (structure by analogy)"], "adds_to_formation_energy_eV": 0.46}, "capture_of_a_carrier": {"charge_before": 1, "captures": "electron", "zero_phonon_line_eV": 1.04, "relaxation_energy_eV": 0.49, "mean_phonon_energy_meV": 17, "huang_rhys_factor": 28.3, "classical_barrier_to_nonradiative_capture_eV": 0.16, "emission_peak_if_radiative_eV": 0.55, "emission_width_at_300_K_eV": 0.38}}, "structure": {"cell": {"a": 11.604, "b": 4.088, "c": 11.766, "beta": 107.63}, "sites": [["Bi", "2e", 0.0551, 0.25, 0.1645], ["Bi", "2e", 0.3445, 0.25, 0.9042], ["Bi", "2e", 0.814, 0.25, 0.5206], ["Ac", "2e", 0.4545, 0.25, 0.3059], ["S", "2e", 0.0256, 0.25, 0.3835], ["S", "2e", 0.0996, 0.25, 0.9259], ["S", "2e", 0.3816, 0.25, 0.5353], ["S", "2e", 0.5745, 0.25, 0.8969], ["S", "2e", 0.6994, 0.25, 0.2486], ["S", "2e", 0.7572, 0.25, 0.7247]], "relaxed_in": "r²SCAN+rVV10", "starting_structure": "a calculated one from the Open Quantum Materials Database"}, "ground_state": {"method": "r²SCAN+rVV10", "program": "our DFT code", "energy_above_hull_meV_per_atom": 0, "magnetic_order": "none"}, "notes_on_the_results": {"notes": ["Charges from +2 to 0 were calculated, in a supercell of 60 atoms whose images lie 11.6 Å apart. There, at one mean-value k-point, away from Γ, VASP relaxed nine defect structures with PBEsol, and then, with r²SCAN+rVV10, the best at each charge that the defect held. A relaxation stops, often at its first step in the second functional, once it is predicted to gain under 4 meV more in the first or 8 meV in the second, and that gain is counted. One that runs out of steps may have up to 50 meV left. The size correction (after Kumagai and Oba) uses a static permittivity of 22 to 51 by axis. Of three sites it is on the one that is lowest at a charge of +2, by 0.41 and 0.42 eV in PBEsol. Its other charges were started only there, and on another site its levels may differ. Of the six sites that S has, only three were calculated.", "Aligned by the mean electrostatic potential, HSE06's valence-band top lies 0.29 eV below r²SCAN+rVV10's, and its conduction-band bottom 0.11 eV above r²SCAN+rVV10's, whose gap is 1.64 eV with the supercell's settings. These values leave out spin–orbit coupling, which narrows the ground state's gap by 0.62 eV. Unless it is said below, a deep level stays put while those edges move, so its depth changes by that edge's shift.", "The level (+2/0) takes more than one electron at once (negative U), and there the charge +1 lies 0.11 eV higher.", "At a charge of +2, its 4 nearest Bi (at first 2.72 to 3.00 Å away) move about 0.15 Å outwards. At a charge of 0, its 4 nearest Bi (at first 2.72 to 3.00 Å away) move by up to 0.3 Å inwards.", "At a charge of +1 the defect can capture an electron from the conduction-band bottom, which frees 1.04 eV. The atoms then move, by 6.2 amu^½ Å in mass-weighted distance, and give 0.49 eV to phonons, so the emission peaks at 0.55 eV. Of that relaxation, 0.12 eV is the correction for the cell's size, mostly for the ions' polarisation beyond it. The motion and its forces are only those within the cell. By the forces that set off that motion, the phonons' mean energy is 17 meV, and so the Huang–Rhys factor is 28. That makes the band 0.22 eV wide at half its height in the cold, and 0.38 eV at 300 K. The two states' parabolas cross 0.16 eV up, which is the classical barrier to capture without light. Any error in HSE06's gap passes into these energies. This capture is at the level (+1/0), 1.00 eV above the valence-band top and 1.04 eV below the conduction-band bottom. That isn't among the levels above, since the state at a charge of +1 misses being stable by 0.11 eV where it comes nearest. In that state, with one unpaired electron and 60% of the atoms' spin on two Bi and one S, its 4 nearest Bi (at first 2.72 to 3.00 Å away) move about 0.05 Å inwards. Stiff modes rule the phonons' mean energy, so the Huang–Rhys factor is a lower bound. In our tests in GaN, this method's emission peaks were 0.15 to 0.9 eV too low.", "No run was made at a negative charge, since the search stops where PBEsol shows no level of the defect's own for more electrons, so such a state isn't ruled out.", "With the Fermi level at the conduction-band bottom, Bi on S's site and a distant vacancy of Bi together cost 1.5 eV less, so there this vacancy may turn into such a pair. A separate search, for the crystal's doping limits, found this defect lower, with a formation energy at the valence-band top of 4.71 eV at a charge of −2, though perhaps on another site. So a stable charge or a level may be missing or wrong here.", "With the Fermi level less than 0.51 eV above the valence-band top its energy is below zero, so it would form until it had pushed the Fermi level back."]}, "run_times": {"this_property": ["Our DFT code, r²SCAN single point, 2 runs (20 atoms): 63 s (18 k-points) and 72 s (84 k-points) on 4 vCPUs (Intel Xeon).", "Our DFT code, r²SCAN single point with band energies, 3 runs (20 atoms, 18 k-points): from 47 s (bands at 35 k-points) to 75 s (bands at 67 k-points) on 4 vCPUs (Intel Xeon), summing to 3.2 min.", "Our DFT code, r²SCAN single point with band energies (20 atoms, 48 k-points, bands at 4 k-points): 26 s on 16 vCPUs (Intel Xeon).", "Our DFT code, HSE06 single point with band energies (20 atoms, 15 k-points, bands at 3 k-points): 1.9 min on 32 vCPUs (Intel Xeon).", "Our DFT code, r²SCAN DFPT Γ-point phonons, permittivity and Born charges with their ground state (20 atoms, 36 k-points, 144-point k-mesh for the field's response in a reduced basis): 36 min on 16 vCPUs (Intel Xeon).", "Our DFT code, r²SCAN DFPT permittivity and Born charges with their ground state (20 atoms, 120 k-points, 384-point k-mesh for the field's response in a reduced basis): 20 min on 16 vCPUs (Intel Xeon).", "pydefect, finite-size charge corrections, 9 runs: 2 to 3 s each on 4 vCPUs, summing to 24 s.", "Its runs, timed or not, include those on the perfect crystal, and any on an element, but not those behind its hull of competing phases."]}}